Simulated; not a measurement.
{"formula": "ScZr3Sn2C2", "space_group": "P3m1", "property": "phonon-limited electrical resistivity", "method": {"name": "Harmonic phonons and their coupling to the electrons by linear response in PBEsol, with spin–orbit coupling, and then the Boltzmann equation, whose result our own script scales to the converged plasma energy", "program": "dft", "known_error": "In our tests on 16 heavy metals it gave 0.6 to 1.3 times the measured resistivities, and typically 0.85 times."}, "notes": ["The mesh of phonons stands for a supercell 13 Å wide. The electrons' smearing of 0.4 eV, with which the phonons were calculated, can hide a weak charge-density wave. For the sums over the Fermi surface, the phonons and their coupling were interpolated onto a much denser mesh.", "The resistivity that is given without an axis is the inverse of the conductivity's mean over directions, the mean free path is a mean too, and the plasma energy a root mean square.", "The wire is a square one along the best of three directions at right angles, whose walls scatter every electron diffusely. Wires in other directions may differ: in our two tests on cubic metals, they gave up to 7% more in NiAl, and about twice as much in ReO₃.", "In our tests on 19 superconductors, which were without spin–orbit coupling, λ in PBEsol missed the value inferred from experiment by a factor of 1.4 on average.", "It's in PBEsol since we don't run r²SCAN's linear response with spin–orbit coupling."], "caution": "Some of these results are doubtful; see the notes after them.", "values": {"resistivity_300K_microohm_cm": 21, "resistivity_by_axis_300K_microohm_cm": {"a": 16, "c": 49}, "resistivity_rise_300K_percent_per_K": 0.39, "resistivity_77K_microohm_cm": 2.9, "resistivity_of_8nm_wire_along_best_of_three_axes_300K_microohm_cm": 26, "current_weighted_mean_free_path_300K_nm": 8.6, "drude_lifetime_300K_fs": 15, "electronic_thermal_conductivity_by_wiedemann_franz_300K_W_per_m_K": 35, "plasma_energy_eV": 4.0, "plasma_energy_by_axis_eV": {"a": 4.5, "c": 2.7}, "root_mean_square_fermi_speed_1e6_m_per_s": 0.54, "states_of_both_spins_at_fermi_level_per_eV_per_atom": 0.37, "electron_phonon_coupling_lambda": 0.3, "transport_electron_phonon_coupling": 0.32, "phonon_energy_below_which_half_of_the_transport_coupling_lies_meV": 20, "phonon_energy_below_which_half_of_the_resistivity_at_77K_lies_meV": 12}, "structure": {"cell": {"a": 3.377, "c": 14.667}, "sites": [["Sc", "1a", 0, 0, 0], ["Zr", "1a", 0, 0, 0.3337], ["Zr", "1b", "1/3", "2/3", 0.5029], ["Zr", "1b", "1/3", "2/3", 0.833], ["Sn", "1a", 0, 0, 0.6684], ["Sn", "1b", "1/3", "2/3", 0.1674], ["C", "1c", "2/3", "1/3", 0.418], ["C", "1c", "2/3", "1/3", 0.9161]], "relaxed_in": "r²SCAN", "starting_structure": "a calculated one from the Open Quantum Materials Database"}, "ground_state": {"method": "r²SCAN", "program": "dft", "energy_above_hull_meV_per_atom": 24, "magnetic_order": "none"}, "notes_on_the_results": {"notes": ["The values aren't for the structure given, but for the one to which it relaxes again in PBEsol without spin–orbit coupling, where its volume is 2.7% smaller.", "In μΩ cm, the resistivity is 1207 times the transport coupling, λ_tr, over the square of the plasma energy in eV, times 0.90 for how fully 300 K excites the phonons, and times 0.95 for the rest: the current favours the states that scatter least, and the bands change within kT of the Fermi level. The rise with temperature and the value at 77 K are by Ziman's formula, which at 77 K lay 10 to 80% above the full Boltzmann equation in our tests.", "The mean free path isn't scaled to the converged plasma energy, and its convergence with the mesh for the Fermi surface wasn't checked. With an eighth of the points on the mesh for the Fermi surface, the resistivity comes out 2% lower, and changes by up to 3% along single directions, and the wire's differs by 1%. The full mesh's density of states is within 3% of the converged one. The phonons' own mesh wasn't refined. At q = (0, 0, 0.5) and q = (0.5, 0, 0.5) in the reciprocal axes of the cell that is given, where a distortion would double the primitive cell, the phonons are merely interpolated, so an instability there could be missed."]}, "run_times": {"this_property": ["PBEsol single point, 2 runs (8 atoms): 8 s (98 k-points) and 27 s (900 k-points) on 4 vCPUs (Intel Xeon).", "PBEsol relaxation (8 atoms, 288 k-points, 6 steps): 19 s on 4 vCPUs (Intel Xeon).", "PBEsol+SOC DFPT electron–phonon coupling with its ground state, Boltzmann resistivity and Eliashberg equations (8 atoms, 128 k-points, 16-point q-mesh, 3,456-point fine k- and q-mesh): 52 min on 60 vCPUs (Intel Xeon).", "Together these used 52 vCPU-hours."]}}